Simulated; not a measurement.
{"formula": "CeNiC2", "space_group": "Amm2", "property": "relaxed structure and ground state", "method": {"name": "PBE0", "program": "dft", "in_general": "The crystal is relaxed with density functional theory in a plane-wave PAW code, using PBE0, a hybrid functional with a quarter of exact exchange, with spin. DFT starts from a learned potential's guess (PET-MAD or PET-OMat) where that lies near the starting structure, and from the starting structure too where the guess goes far. A few collinear magnetic orders are tried wherever a moment survives, and the relaxation keeps the starting symmetry unless such an order lowers it. All this is at 0 K, for perfectly ordered crystals, without zero-point energy, spin–orbit coupling, a Hubbard U or long-range dispersion forces. Here r²SCAN relaxes each crystal first and searches its magnetic orders. PBE0 then relaxes it again on a coarser k-mesh, and its energy is corrected to the usual mesh by the change that r²SCAN shows between the two. In HSE06, where we tested it, that leaves an error of about 2 meV per atom in an insulator, and up to 20 in a metal. Where both functionals give a crystal no moments and a gap of over 0.15 eV, and r²SCAN shows that the coarser mesh displaces its structure, that is corrected in the same way.", "caveats": ["Elemental Ni's magnetic order and energy are in doubt, since its d orbitals have several states. In our tests in HSE06, a ferromagnet of lower symmetry lay 0.05 eV per atom below the cubic one that was compared.", "Elemental Ce has several states of the f electrons in PBE0, and we haven't checked that the lowest is found. So a formation energy is less sure than usual."]}, "notes": ["Ce's 4f electrons are in the valence. Functionals often place such levels poorly, and we haven't tested PBE0 on them.", "PBE0 began from r²SCAN's result, and ran on a coarser k-mesh. Its energy is corrected to the usual mesh by the change that r²SCAN shows between the two, which in a metal leaves it uncertain by 5 to 20 meV per atom.", "Elemental Ni's magnetic order and energy are in doubt, since its d orbitals have several states. In our tests in HSE06, a ferromagnet of lower symmetry lay 0.05 eV per atom below the cubic one that was compared.", "Elemental Ce has several states of the f electrons in PBE0, and we haven't checked that the lowest is found. So a formation energy is less sure than usual."], "values": {"volume_Å3_per_atom": 13.42, "density_g_per_cm3": 6.89, "formation_energy_eV_per_atom": -0.34, "band_gap_eV": 0.0, "magnetic_order": "antiferromagnetic", "net_spin_moment_μB_per_formula_unit": 0.0, "largest_atomic_spin_moment_μB": 0.97}, "structure": {"cell": {"a": 3.875, "b": 4.527, "c": 6.119}, "sites": [["Ce", "2a", 0, 0, 0], ["Ni", "2b", 0.5, 0, 0.3928], ["C", "4e", 0.5, 0.149, 0.6985]], "relaxed_in": "PBE0", "starting_structure": "a calculated one from the Materials Project", "before_relaxation": {"space_group": "Amm2", "cell": {"a": 3.863, "b": 4.509, "c": 6.059}, "sites": [["Ce", "2a", 0, 0, 0], ["Ni", "2b", 0.5, 0, 0.3945], ["C", "4e", 0.5, 0.1526, 0.7037]]}}, "notes_on_the_results": {"notes": ["Relaxed CeNiC₂: space group Amm2, 4 atoms in the primitive cell, 13.42 Å³ per atom, 6.89 g/cm³", "Neighbours: Ce has 8 C (4 at 2.76 and 4 at 2.78 Å) and 6 Ni (4 at 3.05 and 2 at 3.09 Å). Ni has 4 C (2 at 1.98 and 2 at 1.99 Å) and 6 Ce (4 at 3.05 and 2 at 3.09 Å). C has 1 C at 1.35 Å, 2 Ni at 1.98 and 1.99 Å and 4 Ce (2 at 2.76 and 2 at 2.78 Å). The shortest Ce–Ce distance is 3.81 Å and Ni–Ni 3.81 Å.", "Formation energy: −0.340 eV per atom, from double hcp Ce (space group P6_3/mmc, ferromagnetic in the lowest state that our search found in PBE0; PBE0 puts this form 16 meV per atom lower than fcc Ce), fcc Ni (space group Fm-3m, antiferromagnetic in the lowest state that our search found in PBE0, unlike the real metal) and graphite (space group P6_3/mmc).", "Magnetism: undecided, since the states that were compared may fill their orbitals differently. The results here are for the one that ends lowest, which is antiferromagnetic, with no net moment. That doubt is from r²SCAN's search. Spins are opposed in all of the Ce–Ce pairs at 3.81 Å and in all at 3.88 Å. The spins form alternating (102) layers, 2.4 Å apart. The moments within atomic spheres, whose radii are about 0.4 of each atom's shortest bond and so grow with it, are Ce ±0.97 μB. r²SCAN searched the magnetic orders from ten collinear starts, and its best with opposed spins was then relaxed in PBE0, as were parallel spins. In PBE0 it lies 2.2 meV per Ce below them, give or take 80 on these k-meshes, which is too little to rank them. The order that can't be ranked against this one has a net moment.", "r²SCAN had relaxed the crystal to 13.18 Å³ per atom.", "Band gap (PBE0): none, so it is a metal."]}, "run_times": {"this_calculation": ["r²SCAN single point, 14 runs: from 17 s (4 atoms, 576 k-points, light settings) to 7.1 min (8 atoms, 300 k-points, spin-polarised, light settings) on 4 vCPUs, summing to 22 min.", "r²SCAN single point, 6 runs (spin-polarised): from 16 s (16 atoms, 144 k-points, light settings) to 6.8 min (4 atoms, 4,050 k-points) on 16 vCPUs, summing to 12 min.", "r²SCAN relaxation (4 atoms, 672 k-points, spin-polarised, 7 steps): 2.9 min on 4 vCPUs (AMD EPYC).", "r²SCAN relaxation, 2 runs (spin-polarised): 43 s (8 atoms, 360 k-points, 6 steps) and 5.2 min (4 atoms, 4,032 k-points, 10 steps) on 16 vCPUs (AMD EPYC).", "PBE0 single point, 4 runs (spin-polarised): from 4.8 min (4 atoms, 8×8×8 k-mesh) to 17 min (8 atoms, 256 k-points) on 16 vCPUs (AMD EPYC), summing to 46 min.", "PBEsol+U single point, 4 runs (spin-polarised): from 4 s (4 atoms, 48 k-points) to 8 s (8 atoms, 32 k-points) on 4 vCPUs (AMD EPYC), summing to 21 s.", "PBEsol+U search for the lowest filling of the orbitals, 2 runs (spin-polarised, light settings): 6 s (4 atoms, 48 k-points) and 14 s (8 atoms, 32 k-points) on 4 vCPUs (AMD EPYC).", "PBE0 relaxation, 2 runs (spin-polarised, 7 steps): 24 min (4 atoms, 8×8×8 k-mesh) and 47 min (8 atoms, 256 k-points) on 16 vCPUs (AMD EPYC).", "Together these used 38 vCPU-hours."]}}